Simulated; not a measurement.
{"formula": "BaMgVF6", "space_group": "P-31c", "property": "magnetic ground state among collinear orders", "method": {"name": "r²SCAN+U (U = 1 eV on V)", "program": "dft", "known_error": "On oxides and halides with a U in our tests, it told rightly whether a magnet has a net moment or is an antiferromagnet in 158 of 184, missed measured ordered moments by 0.3 μB on average, and gave an order to 10 of 11 that really have none. Its competing phases and elements may have used one too. Put on one zero, their energies agreed within 0.13 meV per atom in nine of ten, but about one magnetic run in fifty ended in another state."}, "notes": ["The moments are spins alone, and a site's is that within a sphere whose radius is about 0.4 of its atom's shortest bond.", "In our tests on five chlorides and bromides, the gap in r²SCAN with a U was up to 1.5 eV too narrow. We have tested no fluoride, whose gap may be several eV too narrow."], "caution": "Some of these results are doubtful; see the notes after them.", "values": {"magnetic_order": "ferromagnetic", "kind_of_order_is_decided_in_this_method": false, "net_moment_μB_per_formula_unit": 3.0, "magnetisation_T": 0.25, "site_moments_μB": {"V": 2.28}, "list_of_orders": [{"order": "spins opposed in 2/3 of the V–V pairs at 5.41 Å and 2/3 at 6.36 Å", "energy_meV_per_magnetic_atom": -0.2}, {"order": "spins opposed in 2/3 of the V–V pairs at 5.41 Å and 1/3 at 6.36 Å", "energy_meV_per_magnetic_atom": -0.1}, {"order": "spins opposed in 2/3 of the V–V pairs at 5.41 Å and half at 6.36 Å", "energy_meV_per_magnetic_atom": -0.1}, {"order": "parallel spins", "energy_meV_per_magnetic_atom": 0}]}, "structure": {"cell": {"a": 5.41, "c": 11.091}, "sites": [["Ba", "2b", 0, 0, 0], ["Mg", "2c", "1/3", "2/3", 0.25], ["V", "2d", "2/3", "1/3", 0.25], ["F", "12i", 0.0132, 0.3782, 0.1498]], "relaxed_in": "r²SCAN+U (U = 1 eV on V)", "starting_structure": "a calculated one from the Alexandria database"}, "ground_state": {"method": "r²SCAN+U", "program": "dft", "energy_above_hull_meV_per_atom": 30}, "notes_on_the_results": {"notes": ["By their coarse meshes of k-points, the list's energies can be several meV off.", "The lowest orders that were compared lie within 1 meV per magnetic atom of each other, so in this method the crystal would order only below about 10 K, if at all, unless other pairs of spins couple more strongly.", "The magnetic order is undecided, since the lowest states are too close to rank with confidence. One of them has opposed spins and no net moment, and the values are for another.", "This is the lowest state found from seven collinear starts. The list's distances and energies, per V, are from rougher runs with fewer k-points, on the structure relaxed from parallel spins. The differences below zero are too small for those runs to tell, and weren't followed up. The gap depends on the order: in r²SCAN+U and on the same k-points, another state, with opposed spins and no net moment, has a gap that is 0.10 eV wider. The list leaves out further states, from 0.0 up."]}}